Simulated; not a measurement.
{"formula": "NdOCl", "space_group": "P4/nmm", "property": "point defect", "of": {"defect": "interstitial H"}, "method": {"name": "DD-RSH-CAM supercell at one k-point, with the atoms held where r²SCAN left them after a search in PBEsol, and corrected for its size", "program": "VASP 6.6.1, with our DFT code for the band gap and the permittivities, and pydefect 0.10.1 for the correction", "known_error": "Hydrogen's levels were 0.13 eV from measured ones on average in eight semiconductors, though in wide gaps it came out deep where a shallow state is also seen."}, "notes": ["Charges from +1 to −1 were calculated, in a supercell of 48 atoms whose images lie 10.6 Å apart. There, at one mean-value k-point, away from Γ, VASP relaxed eleven defect structures with PBEsol, and then, with r²SCAN, the best at each charge that the defect held. A relaxation stops, often at its first step in the second functional, once it is predicted to gain under 4 meV more in the first or 8 meV in the second, and that gain is counted. One that runs out of steps may have up to 50 meV left. The size correction (after Kumagai and Oba) uses a static permittivity of 10.1 to 15.4 by axis.", "Only its likeliest places were calculated, so a lower one may have been missed. Only the nearest neighbours are listed, so longer bonds may be left out.", "In our tests on nine oxides of Zn, Cd or main-group metals, DD-RSH-CAM's gap was always wider than the measured one, by 0.7 eV on average. So this gap may be too wide, and levels may lie nearer one edge or both than is given.", "The remaining notes are on the crystal's structure and ground state.", "Nd is calculated as trivalent, with its 4f electrons held in the core, so their moment and levels are left out. Its PAW file is pslibrary's, regenerated with an added f projector that was set by agreement with VASP.", "The gap in r²SCAN is usually too narrow, but the 4f levels that are left out, above all Pr's and Tb's, can really lie inside a wide gap, and make the real one narrower still."], "values": {"host_band_gap_eV": 7.24, "stable_charges": [1, -1], "transition_levels": [{"charges": "+1/-1", "above_valence_band_eV": 4.9, "below_conduction_band_eV": 2.34}]}, "structure": {"origin_choice": 2, "cell": {"a": 4.051, "c": 6.805}, "sites": [["Nd", "2c", 0.25, 0.25, 0.1739], ["O", "2a", 0.75, 0.25, 0], ["Cl", "2c", 0.25, 0.25, 0.6284]], "relaxed_in": "r²SCAN", "starting_structure": "a measured one from the Crystallography Open Database"}, "ground_state": {"method": "r²SCAN", "program": "our DFT code", "energy_above_hull_meV_per_atom": 0, "magnetic_order_without_4f_moments": "none"}, "notes_on_the_results": {"notes": ["VASP then ran DD-RSH-CAM on three of the defect's structures and on the perfect cell, with the atoms held. Those are the states that were stable in r²SCAN or might become so, and the hybrid hasn't tested any other charge. The valence-band top is the perfect cell's highest level, moved by r²SCAN's step from its k-point to the true top, and the gap of 7.2 eV is DD-RSH-CAM's by our DFT code. The 4f electrons of Nd are held in the core, so any band edge, level or trapping that they would bring is left out. DD-RSH-CAM's share of exact exchange falls from 100% at short range to 25% at long range, which is the inverse of the crystal's electronic permittivity, and is half way between at 0.4 Å.", "As the Fermi level rises through the gap, the defect's charge goes from +1 to −1. (+1/−1) lies 4.90 eV above the valence-band top and 2.34 eV below the conduction-band bottom. It takes more than one electron at once (negative U), and there the charge 0 lies 1.05 eV higher.", "Counting from the valence-band top, the study from r²SCAN's energies, in HSE06's gap of 6.1 eV, has (+1/−1) at 4.06 eV. That puts (+1/−1) 2.00 eV below HSE06's conduction-band bottom.", "At a charge of +1, it has 1 O at 0.98 Å. At a charge of −1, it has 2 Nd at 2.18 Å, 1 O at 2.46 Å and 2 Cl at 2.52 Å."]}, "run_times": {"this_property": ["Our DFT code, r²SCAN DFPT permittivity and Born charges with their ground state (6 atoms, 96 k-points, 384-point k-mesh for the field's response in a reduced basis, 864-point k-mesh for the sum of the electric susceptibility): 85 s on 4 vCPUs (AMD EPYC).", "Our DFT code, RPA@r²SCAN dielectric matrix at one q-point with its ground state (6 atoms, 4 k-points, 1,003 empty bands, 150 eV screening cutoff): 9 s on 16 vCPUs (AMD EPYC).", "Our DFT code, DD-RSH-CAM single point (6 atoms, 75 k-points): 12 s on 16 vCPUs (AMD EPYC).", "Our DFT code, DD-RSH-CAM's screened stand-in single point with band energies (6 atoms, 75 k-points, bands at 5 k-points): 58 s on 16 vCPUs (Intel Xeon).", "Our DFT code, r²SCAN single point (6 atoms, 96 k-points): 6 s on 4 vCPUs (AMD EPYC).", "Our DFT code, HSE06 single point with band energies (6 atoms, 75 k-points, bands at 5 k-points): 35 s on 16 vCPUs (AMD EPYC).", "Our DFT code, r²SCAN single point with band energies (6 atoms, 245 k-points, bands at 4 k-points): 8 s on 4 vCPUs (AMD EPYC).", "Our DFT code, r²SCAN DFPT Γ-point phonons, permittivity and Born charges with their ground state (6 atoms, 96 k-points, 384-point k-mesh for the field's response in a reduced basis, 864-point k-mesh for the sum of the electric susceptibility): 1.7 min on 4 vCPUs (Intel Xeon 6975P-C).", "pydefect, finite-size charge corrections, 13 runs: 2 to 4 s each on 4 vCPUs, summing to 28 s.", "Its runs, timed or not, include those on the perfect crystal, and the semilocal search for the defect's structures."]}}